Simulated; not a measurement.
{"formula": "Au4InSb2", "space_group": "P-1", "property": "plasma frequency and Fermi velocity", "method": {"name": "r²SCAN", "program": "The DFT code and BoltzTraP2 26.3.1", "known_error": "In our tests on 28 metals, its plasma frequencies missed the measured ones by 13% in the median and were mostly too high, most of all in the magnets Fe and FeSn, at 1.7 and 2.6 times the measured."}, "notes": ["BoltzTraP2 interpolated the bands from 7981 irreducible k-points. The sums over the Fermi surface are at 300 K, without spin–orbit coupling. The plasma frequency is Drude's, unscreened. All electrons are taken to have one mean free path λ, which isn't calculated. Correlations that make electrons heavier are left out."], "values": {"plasma_frequency_eV": 3.67, "rms_fermi_velocity_1e5_m_per_s": 5.7, "resistivity_times_mean_free_path_1e-16_ohm_m2": 22.4, "lowest_plasma_frequency_eV": 3.42, "highest_plasma_frequency_eV": 4.07, "resistivity_times_mean_free_path_along_best_axis_1e-16_ohm_m2": 18.7, "resistivity_times_mean_free_path_along_worst_axis_1e-16_ohm_m2": 25.6}, "structure": {"cell": {"a": 5.565, "b": 7.515, "c": 8.282, "alpha": 76.93, "beta": 72.38, "gamma": 81.63}, "sites": [["Au", "2i", 0.0048, 0.1929, 0.5064], ["Au", "2i", 0.2715, 0.9854, 0.1426], ["Au", "2i", 0.2873, 0.6402, 0.0184], ["Au", "2i", 0.456, 0.2275, 0.5975], ["In", "2i", 0.2714, 0.4993, 0.3588], ["Sb", "2i", 0.2389, 0.3061, 0.9198], ["Sb", "2i", 0.2414, 0.8864, 0.7125]], "relaxed_in": "r²SCAN", "starting_structure": "a calculated one from the Alexandria database"}, "ground_state": {"method": "r²SCAN", "program": "dft", "energy_above_hull_meV_per_atom": 82, "magnetic_order": "none"}, "notes_on_the_results": {"notes": ["The plasma frequency is 4.07 eV at 3° from a, 3.50 at 3° from the normal to the ab plane and 3.42 at 10° from b, with a root mean square of 3.67. On their own k-mesh, these sums have 0.36 states per eV and atom at the Fermi level.", "The resistivity times λ is 18.7 × 10⁻¹⁶ Ω m² at 6° from a, 24.0 at 18° from the normal to the ab plane and 25.6 at 9° from the normal to the ac plane, with a harmonic mean of 22.4."]}, "run_times": {"this_property": ["r²SCAN single point with band energies, 21 runs (14 atoms, 168 k-points): from 28 s (bands at 320 k-points) to 2.0 min (bands at 886 k-points) on 16 vCPUs, summing to 26 min.", "BoltzTraP2, band interpolation and Boltzmann transport, 4 runs (14 atoms, 6 bands): from 3 s (128 irreducible k-points) to 33 s (2,882 irreducible k-points) on 4 vCPUs (Intel Xeon), summing to 46 s.", "BoltzTraP2, band interpolation and Boltzmann transport (14 atoms, 6 bands, 7,981 irreducible k-points): 2.2 min on 32 vCPUs (Intel Xeon).", "Together these used 8.3 vCPU-hours."]}}